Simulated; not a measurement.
{"molecule": "Ta(NtBu)(OH)2", "what": "How (tert-butylimido)dihydroxotantalum ionises, takes up an electron and breaks into ions, in the gas", "formula": "C4H11NO2Ta", "ligands": {"NtBu": "tert-butylimido", "OH": "hydroxo"}, "about": "Each species is calculated as one molecule in vacuum, in its lowest form found. Molecules are chosen to fill series, and some have never been made.", "series": ["The ions of M(NtBu)(OH)2, in the gas", "The ions of Ta(NtBu)X2, in the gas", "The ions of Ta(NtBu)(OH)ₙ, in the gas", "Ions by the loss of NtBu from M(NtBu)(OH)2, in the gas", "Ions by the loss of NtBu from Ta(NtBu)X2, in the gas", "Ions by the loss of NtBu from Ta(NtBu)(OH)ₙ, in the gas", "Ions by the loss of OH from M(NtBu)(OH)2, in the gas", "Ions by the loss of X from Ta(NtBu)X2, in the gas", "Ions by the loss of OH from Ta(NtBu)(OH)ₙ, in the gas"], "method": {"program": "PySCF 2.15.1, with density fitting. Our own code converges most of its orbitals, by direct minimisation, moves the atoms, and does some of its sums in a faster order.", "structures": "Relaxed in ωB97X-D3(BJ) and def2-TZVP (def2-SVP on C and H past 12 atoms), with core potentials beyond Kr, and with diffuse s and p functions for an anion. Differences of its forces gave the harmonic vibrations. Hirshfeld's charges and spins rest on spherical, spin-restricted Hartree–Fock atoms in their ground configurations, with fractional fillings.", "search": "A neutral's shapes, conformers and spins were searched with the learned potential OrbMol-v2, and then with DFT. Each ion was relaxed in its likely spins, first in def2-SVP, from the neutral's structure, from forms that the potential proposed and, with up to 8 atoms, from stretched and bent ones. It's the lowest form that any start reached, even if its bonds changed. Other isomers weren't searched for, and may lie lower.", "energies": "Differences of single points on those structures, with all electrons and scalar relativity (X2C), in x2c-TZVPPall with diffuse s, p and d functions (on H, x2c-TZVPall with a diffuse s). Each electronic state is the lowest found in ωB97X-D3(BJ), and the other methods start from it. Open shells are unrestricted, and so is a singlet where that was found to lower it. The main method is ωB97M-V, whose VV10 term is added after convergence, and B2GP-PLYP is a double hybrid. Each species has the spin that is lowest in ωB97M-V, unless all three other functionals put another lower. PBE0, and r²SCAN more so, tend to spread a hole or an extra electron too widely, which makes such ions too stable. An anion counts only if it holds its electron, in ωB97M-V and at its own structure, since the energy of one that doesn't depends on the basis.", "shared_terms": "Every method's value includes the same spin–orbit shift, from two-component X2C with Boettger's screening, in a split-valence basis, with 30% exact and 70% non-collinear Slater exchange, whose spin part is scaled where a transition metal's spin would otherwise change. In tests that scaling itself lowered a state by up to 0.14 eV (2% of an ionisation energy), and which states had it isn't recorded. The shift can also miss much of a degenerate level's lowering, which matters most in small radicals of heavy metals. Adiabatic values and thresholds are for 0 K, with the same unscaled zero-point energies. Vertical ones have none. An affinity is positive where the anion lies below the neutral.", "neutrals_whose_search_was_refined_in_PBE0-D3(BJ)_in_dft": ["Ta(NtBu)(OH)2", "Ta(OH)2", "OH"]}, "checks_against_measurements": ["On 24 measured vertical ionisation energies of transition metals' compounds (d⁰ and d¹⁰ halides and oxides, metallocenes and two carbonyls), ωB97M-V is off by a mean of 0.22 eV (2.3%), which passes the limit of 5% that was set beforehand, as do its trends. It had no case like this one, so this counts as unchecked.", "On 23 measured adiabatic ionisation energies of transition metals' compounds (small oxides, carbonyls, Cp compounds and three monofluorides), ωB97M-V is off by a mean of 0.22 eV (2.9%), which passes the limit of 5% that was set beforehand, as do its trends. It had no case like this one, so this counts as unchecked.", "On 36 measured adiabatic electron affinities of transition metals' compounds (mostly oxides and carbonyls, with only two halides), ωB97M-V is off by a mean of 0.20 eV (9.8%), which passes the limit of 12% that was set beforehand, as do its trends. It had no case like this one, so this counts as unchecked.", "On 14 measured vertical detachment energies (two thirds of them of metal halides' closed-shell anions), ωB97M-V is off by a mean of 0.13 eV (2.7%), but that is too few to judge. It gave no value for 1 more. Its mean signed error is -2.0%, and its largest is 0.22 eV. Its differences between related molecules are 17% off, and 5 of the 5 that are clearly not zero have the right sign. The other methods' mean errors are PBE0-D3(BJ) 11.1% on 14, r²SCAN-D4 15.0% on 14, B2GP-PLYP-D3(BJ) 5.4% on 14, CCSD(T) 1.2% on 14.", "On 16 measured thresholds of dissociative ionisation (of halomethanes, three hydrides and three carbonyls), ωB97M-V is off by a mean of 0.25 eV (2.1%), which passes the limit of 3% that was set beforehand, as do its trends. It had no case like this one, so this counts as unchecked.", "Vertical affinities and the other thresholds have no check of their own."], "check_of_the_search": "120 of these molecules, of up to 25 atoms, were drawn at random and calculated again from other starts, with twice the search. Of 63 main-group ones, 59 kept their ionisation energies and adiabatic affinity within 0.05 eV (about 0.5% of an ionisation energy), and in 1 a value changed by over 0.2 eV or only one search found the ion. Of 57 with a transition metal, 54 kept their ionisation energies and adiabatic affinity within 0.05 eV (about 0.5% of an ionisation energy), and in none a value changed by over 0.2 eV or only one search found the ion.", "check_in_a_second_code": "Psi4 1.11 repeated ωB97M-V's single points for 56 small molecules drawn at random, from its own first guess and with no search for the electronic state. Of 99 adiabatic ionisation energies and affinities, 88 agree within 0.02 eV (about 0.2% of an ionisation energy, or 1% of an affinity), and 9 differ by over 0.1 eV. In 8 of those Psi4's total energies are the higher, as they would be if it stopped in a higher state. The median difference is 0.3 meV. ", "doubts": ["Some of these results are doubtful; see the notes after them."], "ionisation": {"vertical_ionisation_energy": {"eV": {"ωB97M-V": 7.43, "PBE0-D3(BJ)": 7.44, "r²SCAN-D4": 7.47, "B2GP-PLYP-D3(BJ)": 7.33}, "agreement": "They agree on its sign, and span 0.14 eV (2% of ωB97M-V's).", "of_which_eV": {"spin–orbit": 0.0}}, "adiabatic_ionisation_energy": {"eV": {"ωB97M-V": 6.94, "PBE0-D3(BJ)": 6.84, "r²SCAN-D4": 6.84, "B2GP-PLYP-D3(BJ)": 6.78}, "agreement": "They agree on its sign, and span 0.16 eV (2% of ωB97M-V's).", "of_which_eV": {"zero-point": 0.05, "spin–orbit": -0.04}}, "the_ion's_relaxation_from_the_neutral's_structure_in_ωB97M-V_eV": -0.51, "the_orbital_that_is_emptied_in_ωB97M-V": {"percent_on": {"Ta 5d": 63, "Ta 6s": 34}, "rms_radius_Å": 1.5, "without_that_electron_it_is_a": "singlet"}}, "attachment": {"vertical_electron_affinity": {"eV": {"ωB97M-V": 0.78, "PBE0-D3(BJ)": 0.68, "r²SCAN-D4": 0.62, "B2GP-PLYP-D3(BJ)": 0.79}, "agreement": "They agree on its sign, and span 0.17 eV (22% of ωB97M-V's).", "of_which_eV": {"spin–orbit": 0.01}}, "adiabatic_electron_affinity": {"eV": {"ωB97M-V": 0.89, "PBE0-D3(BJ)": 0.78, "r²SCAN-D4": 0.73, "B2GP-PLYP-D3(BJ)": 0.89}, "agreement": "They agree on its sign, and span 0.16 eV (18% of ωB97M-V's).", "of_which_eV": {"zero-point": 0.06, "spin–orbit": 0.0}}, "anion's_vertical_detachment_energy": {"eV": {"ωB97M-V": 0.97, "PBE0-D3(BJ)": 0.85, "r²SCAN-D4": 0.79, "B2GP-PLYP-D3(BJ)": 0.95}, "agreement": "They agree on its sign, and span 0.18 eV (19% of ωB97M-V's).", "of_which_eV": {"spin–orbit": 0.01}}, "the_ion's_relaxation_from_the_neutral's_structure_in_ωB97M-V_eV": -0.06, "the_extra_electron's_orbital_in_the_relaxed_anion_in_ωB97M-V": {"percent_on": {"Ta 5d": 52, "Ta 6s": 43}, "rms_radius_Å": 2.0, "without_that_electron_it_is_a": "doublet"}}, "breaking": {"a_threshold_is": "The least energy that an electron has to bring, for two parts at rest in their lowest forms. An ion can appear later than that, since no barrier or rate of breaking is calculated, and attachment happens only at the molecule's resonances, which aren't calculated either. A negative threshold means that the step gives out energy. To break a bond into neutrals or an ion pair, an electron usually has to excite the molecule first, which can take several eV more than the energy given. Only the breaks that are listed were calculated, and another, such as one within a ligand or the loss of H2 or HX, may need less.", "breaks": [{"parts": [{"species": "Ta(OH)2", "name": "dihydroxotantalum", "spins": {"Ta(OH)2": "doublet", "Ta(OH)2⁺": "triplet", "Ta(OH)2⁻": "triplet"}, "in_ωB97M-V_eV": {"adiabatic ionisation energy": 7.09, "adiabatic electron affinity": 0.37}}, {"species": "NtBu", "name": "tert-butylnitrene", "spins": {"NtBu": "triplet", "NtBu⁺": "doublet", "NtBu⁻": "doublet"}, "in_ωB97M-V_eV": {"adiabatic ionisation energy, to NtBu⁺ (rearranged)": 6.0, "adiabatic electron affinity": 0.28}, "notes": ["NtBu⁺ has 1 stretched or broken C–C bond (2.60 Å) and 1 new C–N contact at a bonding distance (1.42 Å)."]}], "thresholds": [{"bond dissociation energy at 0 K": "Ta(NtBu)(OH)2 → Ta(OH)2 + NtBu", "eV": {"ωB97M-V": 5.56, "PBE0-D3(BJ)": 5.73, "r²SCAN-D4": 5.73, "B2GP-PLYP-D3(BJ)": 6.01}, "agreement": "They agree on its sign, and span 0.45 eV (8% of ωB97M-V's).", "of_which_eV": {"zero-point": -0.09, "spin–orbit": -0.18}}, {"dissociative ionisation": "e⁻ + Ta(NtBu)(OH)2 → Ta(OH)2⁺ + NtBu + 2 e⁻", "eV": {"ωB97M-V": 12.65, "PBE0-D3(BJ)": 12.59, "r²SCAN-D4": 12.6, "B2GP-PLYP-D3(BJ)": 12.94}, "agreement": "They agree on its sign, and span 0.35 eV (3% of ωB97M-V's).", "of_which_eV": {"zero-point": -0.08, "spin–orbit": -0.13}, "dissociation_energy_of_Ta(NtBu)(OH)2⁺_into_these_in_ωB97M-V_eV": 5.71}, {"dissociative ionisation": "e⁻ + Ta(NtBu)(OH)2 → Ta(OH)2 + NtBu⁺ (rearranged) + 2 e⁻", "eV": {"ωB97M-V": 11.56, "PBE0-D3(BJ)": 11.66, "r²SCAN-D4": 11.63, "B2GP-PLYP-D3(BJ)": 12.01}, "agreement": "They agree on its sign, and span 0.45 eV (4% of ωB97M-V's).", "of_which_eV": {"zero-point": -0.08, "spin–orbit": -0.18}, "dissociation_energy_of_Ta(NtBu)(OH)2⁺_into_these_in_ωB97M-V_eV": 4.62}, {"dissociative attachment": "e⁻ + Ta(NtBu)(OH)2 → Ta(OH)2⁻ + NtBu", "eV": {"ωB97M-V": 5.19, "PBE0-D3(BJ)": 5.3, "r²SCAN-D4": 5.45, "B2GP-PLYP-D3(BJ)": 5.62}, "agreement": "They agree on its sign, and span 0.43 eV (8% of ωB97M-V's).", "of_which_eV": {"zero-point": -0.16, "spin–orbit": 0.03}, "dissociation_energy_of_Ta(NtBu)(OH)2⁻_into_these_in_ωB97M-V_eV": 6.08}, {"dissociative attachment": "e⁻ + Ta(NtBu)(OH)2 → Ta(OH)2 + NtBu⁻", "eV": {"ωB97M-V": 5.28, "PBE0-D3(BJ)": 5.53, "r²SCAN-D4": 5.44, "B2GP-PLYP-D3(BJ)": 5.77}, "agreement": "They agree on its sign, and span 0.49 eV (9% of ωB97M-V's).", "of_which_eV": {"zero-point": -0.17, "spin–orbit": -0.18}, "dissociation_energy_of_Ta(NtBu)(OH)2⁻_into_these_in_ωB97M-V_eV": 6.17}, {"ion pair": "e⁻ + Ta(NtBu)(OH)2 → Ta(OH)2⁻ + NtBu⁺ (rearranged) + e⁻", "eV": {"ωB97M-V": 11.19, "PBE0-D3(BJ)": 11.22, "r²SCAN-D4": 11.35, "B2GP-PLYP-D3(BJ)": 11.63}, "agreement": "They agree on its sign, and span 0.44 eV (4% of ωB97M-V's).", "of_which_eV": {"zero-point": -0.16, "spin–orbit": 0.03}}]}, {"parts": [{"species": "Ta(NtBu)(OH)", "name": "(tert-butylimido)(hydroxo)tantalum", "spins": {"Ta(NtBu)(OH)": "singlet", "Ta(NtBu)(OH)⁺": "doublet", "Ta(NtBu)(OH)⁻": "doublet"}, "in_ωB97M-V_eV": {"adiabatic ionisation energy": 6.71, "adiabatic electron affinity": 0.96}}, {"species": "OH", "name": "hydroxyl radical", "spins": {"OH": "doublet", "OH⁺": "triplet", "OH⁻": "singlet"}, "in_ωB97M-V_eV": {"adiabatic ionisation energy": 12.98, "adiabatic electron affinity": 1.7}}], "thresholds": [{"bond dissociation energy at 0 K": "Ta(NtBu)(OH)2 → Ta(NtBu)(OH) + OH", "eV": {"ωB97M-V": 5.46, "PBE0-D3(BJ)": 5.44, "r²SCAN-D4": 5.56, "B2GP-PLYP-D3(BJ)": 5.54}, "agreement": "They agree on its sign, and span 0.12 eV (2% of ωB97M-V's).", "of_which_eV": {"zero-point": -0.1, "spin–orbit": -0.07}}, {"dissociative ionisation": "e⁻ + Ta(NtBu)(OH)2 → Ta(NtBu)(OH)⁺ + OH + 2 e⁻", "eV": {"ωB97M-V": 12.17, "PBE0-D3(BJ)": 11.93, "r²SCAN-D4": 12.0, "B2GP-PLYP-D3(BJ)": 11.99}, "agreement": "They agree on its sign, and span 0.24 eV (2% of ωB97M-V's).", "of_which_eV": {"zero-point": -0.08, "spin–orbit": 0.0}, "dissociation_energy_of_Ta(NtBu)(OH)2⁺_into_these_in_ωB97M-V_eV": 5.23}, {"dissociative ionisation": "e⁻ + Ta(NtBu)(OH)2 → Ta(NtBu)(OH) + OH⁺ + 2 e⁻", "eV": {"ωB97M-V": 18.44, "PBE0-D3(BJ)": 18.39, "r²SCAN-D4": 18.55, "B2GP-PLYP-D3(BJ)": 18.47}, "agreement": "They agree on its sign, and span 0.16 eV (1% of ωB97M-V's).", "of_which_eV": {"zero-point": -0.15, "spin–orbit": -0.07}, "dissociation_energy_of_Ta(NtBu)(OH)2⁺_into_these_in_ωB97M-V_eV": 11.5}, {"dissociative attachment": "e⁻ + Ta(NtBu)(OH)2 → Ta(NtBu)(OH)⁻ + OH", "eV": {"ωB97M-V": 4.51, "PBE0-D3(BJ)": 4.62, "r²SCAN-D4": 4.73, "B2GP-PLYP-D3(BJ)": 4.63}, "agreement": "They agree on its sign, and span 0.22 eV (5% of ωB97M-V's).", "of_which_eV": {"zero-point": -0.17, "spin–orbit": -0.17}, "dissociation_energy_of_Ta(NtBu)(OH)2⁻_into_these_in_ωB97M-V_eV": 5.4}, {"dissociative attachment": "e⁻ + Ta(NtBu)(OH)2 → Ta(NtBu)(OH) + OH⁻", "eV": {"ωB97M-V": 3.76, "PBE0-D3(BJ)": 3.86, "r²SCAN-D4": 3.95, "B2GP-PLYP-D3(BJ)": 3.81}, "agreement": "They agree on its sign, and span 0.19 eV (5% of ωB97M-V's).", "of_which_eV": {"zero-point": -0.1, "spin–orbit": -0.07}, "dissociation_energy_of_Ta(NtBu)(OH)2⁻_into_these_in_ωB97M-V_eV": 4.65}, {"ion pair": "e⁻ + Ta(NtBu)(OH)2 → Ta(NtBu)(OH)⁺ + OH⁻ + e⁻", "eV": {"ωB97M-V": 10.47, "PBE0-D3(BJ)": 10.35, "r²SCAN-D4": 10.39, "B2GP-PLYP-D3(BJ)": 10.25}, "agreement": "They agree on its sign, and span 0.22 eV (2% of ωB97M-V's).", "of_which_eV": {"zero-point": -0.08, "spin–orbit": 0.0}}]}], "notes": ["In ωB97M-V the lowest dissociative ionisation here is e⁻ + Ta(NtBu)(OH)2 → Ta(OH)2 + NtBu⁺ (rearranged) + 2 e⁻, at 11.56 eV. Another is lower in B2GP-PLYP-D3(BJ).", "Of the thresholds given, the lowest whose ion keeps its own bonds is e⁻ + Ta(NtBu)(OH)2 → Ta(NtBu)(OH)⁺ + OH + 2 e⁻, at 12.17 eV.", "In ωB97M-V the lowest dissociative attachment here is e⁻ + Ta(NtBu)(OH)2 → Ta(NtBu)(OH) + OH⁻, at 3.76 eV. It's the lowest in the other methods too."]}, "structures": [{"species": "Ta(NtBu)(OH)2", "spin": "doublet", "⟨S²⟩_in_ωB97M-V": 0.75, "in_ωB97X-D3(BJ)": {"parts": [{"part": "Ta", "count": 1, "Hirshfeld_charge_e": 0.66, "Hirshfeld_spin": 0.98}, {"part": "NtBu", "count": 1, "distances_Å": {"Ta–N": 1.767}, "Hirshfeld_charge_e": -0.3, "Hirshfeld_spin": 0.0}, {"part": "OH", "count": 2, "distances_Å": {"Ta–O": 1.92}, "Hirshfeld_charge_e": -0.18, "Hirshfeld_spin": 0.01}], "angles_degrees": {"N–Ta–O": [118], "O–Ta–O": [124]}, "zero_point_energy_eV": 4.149, "atoms_Å": "Ta 0.000 0.000 0.000; C 3.229 -0.211 -2.308; C 2.290 0.972 -2.027; C 3.073 2.124 -1.380; C 1.636 1.447 -3.333; N 1.252 0.538 -1.125; H 3.679 -0.573 -1.371; H 4.039 0.084 -2.995; H 2.669 -1.042 -2.765; H 3.877 2.480 -2.045; H 2.400 2.967 -1.163; H 3.526 1.791 -0.433; H 0.944 2.280 -3.132; H 1.063 0.628 -3.794; H 2.398 1.790 -4.051; O -0.882 -1.664 -0.371; H -0.863 -2.369 -1.020; O -0.278 1.038 1.591; H 0.073 1.819 2.022"}}, {"species": "Ta(NtBu)(OH)2⁺", "spin": "singlet", "spins_relaxed": ["singlet", "triplet"], "starts_relaxed": {"by the learned potential": 38, "by DFT": 4}, "in_ωB97X-D3(BJ)": {"parts": [{"part": "Ta", "count": 1, "Hirshfeld_charge_e": 1.14}, {"part": "NtBu", "count": 1, "distances_Å": {"Ta–N": 1.729}, "Hirshfeld_charge_e": -0.03}, {"part": "OH", "count": 2, "distances_Å": {"Ta–O": 1.861}, "Hirshfeld_charge_e": -0.06}], "angles_degrees": {"N–Ta–O": [108], "O–Ta–O": [109]}, "zero_point_energy_eV": 4.203, "atoms_Å": "Ta 0.000 0.000 0.000; C 3.329 -0.729 -1.842; C 2.656 0.632 -1.628; C 3.500 1.532 -0.719; C 2.360 1.319 -2.967; N 1.376 0.399 -0.968; H 3.511 -1.232 -0.880; H 4.299 -0.592 -2.343; H 2.706 -1.380 -2.475; H 4.474 1.732 -1.188; H 2.998 2.497 -0.547; H 3.684 1.046 0.252; H 1.851 2.282 -2.812; H 1.732 0.681 -3.607; H 3.304 1.513 -3.498; O -0.040 -1.850 0.199; H 0.477 -2.630 -0.033; O 0.233 0.783 1.672; H 0.886 1.298 2.163"}}, {"species": "Ta(NtBu)(OH)2⁻", "spin": "singlet", "spins_relaxed": ["singlet", "triplet"], "starts_relaxed": {"by the learned potential": 68, "by DFT": 6}, "in_ωB97X-D3(BJ)": {"parts": [{"part": "Ta", "count": 1, "Hirshfeld_charge_e": 0.12}, {"part": "NtBu", "count": 1, "distances_Å": {"Ta–N": 1.792}, "Hirshfeld_charge_e": -0.58}, {"part": "OH", "count": 2, "distances_Å": {"Ta–O": 1.958}, "Hirshfeld_charge_e": -0.27}], "angles_degrees": {"N–Ta–O": [119], "O–Ta–O": [122]}, "zero_point_energy_eV": 4.092, "atoms_Å": "Ta 0.000 0.000 0.000; C 3.188 -0.183 -2.431; C 2.262 0.992 -2.065; C 3.101 2.110 -1.416; C 1.599 1.534 -3.345; N 1.256 0.549 -1.154; H 3.646 -0.591 -1.516; H 3.989 0.125 -3.130; H 2.599 -0.988 -2.900; H 3.897 2.476 -2.091; H 2.446 2.956 -1.149; H 3.562 1.734 -0.489; H 0.922 2.364 -3.088; H 0.991 0.743 -3.812; H 2.348 1.892 -4.076; O -0.877 -1.725 -0.302; H -0.667 -2.305 -1.037; O -0.462 1.143 1.521; H -0.054 1.995 1.691"}}], "notes_on_the_results": {"doubts": ["The methods disagree on the spin of Ta(OH)2: the quartet is lower in PBE0-D3(BJ), by up to 0.06 eV. The relaxed Ta(OH)2 is taken as the doublet in every method.", "In the reference determinant of B2GP-PLYP-D3(BJ), Ta(OH)2 is a mixture of spins (⟨S²⟩ is 1.27, against 0.75 for a pure doublet), which makes B2GP-PLYP-D3(BJ) less sure.", "The singlet of Ta(OH)2⁺ lies too close to its triplet to be sure of its spin.", "In the reference determinant of B2GP-PLYP-D3(BJ), Ta(OH)2⁻ is a mixture of spins (⟨S²⟩ is 2.22, against 2.00 for a pure triplet), which makes B2GP-PLYP-D3(BJ) less sure.", "In ωB97M-V, Ta(NtBu)(OH) is a mixture of spins (⟨S²⟩ is 0.19, against 0.00 for a pure singlet), and no energy is corrected for that."]}, "run_times": ["ωB97X-D3(BJ) relaxations of a neutral species, with its vibrations, and its single points in four functionals and with spin–orbit coupling, and its ions at that structure, its Hartree–Fock orbitals and its dipole in small fields, in PySCF, 2 runs (17 to 19 atoms): 1,904 to 2,589 s each on 8 vCPUs (AMD EPYC, Intel Xeon).", "search over the ions' shapes, conformers and spins, with the learned potential OrbMol-v2, 4 runs (5 to 19 atoms): 32 to 194 s each on 4 vCPUs (AMD EPYC, Intel Xeon).", "ωB97X-D3(BJ) relaxations of a cation, with its vibrations, and its single points in four functionals and with spin–orbit coupling, in PySCF, 2 runs (17 to 19 atoms): 1,278 to 1,552 s each on 8 vCPUs (AMD EPYC).", "ωB97X-D3(BJ) relaxations of an anion, with its vibrations, and its single points in four functionals and with spin–orbit coupling, in PySCF, 2 runs (17 to 19 atoms): 1,739 to 2,696 s each on 8 vCPUs (AMD EPYC).", "ωB97X-D3(BJ) relaxations of a neutral species, with its vibrations, and its single points in four functionals and with spin–orbit coupling, and its ions at that structure, its Hartree–Fock orbitals and its dipole in small fields, in PySCF, 3 runs (2 to 14 atoms): 21 to 732 s each on 4 vCPUs (AMD EPYC).", "ωB97X-D3(BJ) relaxations of a cation, with its vibrations, and its single points in four functionals and with spin–orbit coupling, in PySCF, 3 runs (2 to 14 atoms): 16 to 588 s each on 4 vCPUs (AMD EPYC).", "ωB97X-D3(BJ) relaxations of an anion, with its vibrations, and its single points in four functionals and with spin–orbit coupling, in PySCF, 3 runs (2 to 14 atoms): 16 to 893 s each on 4 vCPUs (AMD EPYC, Intel Xeon).", "search over shapes, conformers and spins, with the learned potential OrbMol-v2, 2 runs (14 to 17 atoms): 24 to 89 s each on 4 vCPUs (AMD EPYC)."]}